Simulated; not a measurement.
{"formula": "V6InSb", "space_group": "Pm-3", "property": "optical response and colour of a metal", "method": {"name": "r²SCAN", "program": "dft", "known_error": "In our tests on 21 metals, its reflectance near 633 nm missed the measured one by 4 percentage points in the median, but by 19 to 28 in copper, TiN and AuAl₂, and in an earlier test by 38 in VN."}, "notes": ["The spectrum is that of independent particles, without local fields or spin–orbit coupling. The free electrons' damping isn't calculated, but taken as 0.1 eV. The transitions between bands are smeared by 0.1 eV, and their lifetimes, which would smooth peaks and dips, are left out.", "A reflectance is a flat surface's at normal incidence, and the colour is that of its mirror reflection in daylight. They and ε are means over polarisations. The film is free-standing and has that mean ε, and the sunlight is AM1.5G. The sphere is far smaller than the wavelength, and a value for a range is a mean over photon energy.", "These are the figures of the magnetic order that is given, and can change much with that order. The plasma energy and colour can be far off if the moments are false. Its magnetic order, with its orbitals, has less symmetry than the structure, and so adds to any difference between polarisations. Domains, or warmth, would average that part out.", "The remaining notes are on the crystal's structure and ground state.", "r²SCAN can give a metal moments that are too large, or that the real one lacks, and can choose the wrong order.", "r²SCAN's large moments on V made several metals' volumes over 5% too large in our tests."], "caution": "The crystal's structure or ground state is in some doubt; see the notes after the results.", "values": {"unscreened_plasma_energy_of_free_electrons_eV": null, "lowest_plasmon_eV": null, "interband_onset_eV": null, "reflectance_percent": {"450 nm": 54, "550 nm": 57, "633 nm": 54, "650 nm": 54}, "permittivity_at_633_nm": {"ε1": 8.4, "ε2": 26}, "interband_ε2": {"0.5 eV": 66, "0.75 eV": 45, "1 eV": 38, "1.25 eV": 34, "1.5 eV": 28, "2 eV": 27, "3 eV": 20, "5 eV": 7.7}, "colour_CIELAB": {"L*": 80, "a*": -2, "b*": 1, "C*": 2}, "sunlight_absorbed_by_an_opaque_piece_percent": 43, "daylight_through_a_10_nm_film_percent": 16, "width_of_hyperbolic_range_eV": null, "absorption_of_a_small_sphere_in_water_um2_per_um3": {"400 to 700 nm": 11, "700 to 1350 nm": 3.9}, "mean_interband_ε2_from_800_to_2500_nm": 40}, "structure": {"cell": {"a": 5.021}, "sites": [["V", "6f", 0.2518, 0, 0.5], ["In", "1a", 0, 0, 0], ["Sb", "1b", 0.5, 0.5, 0.5]], "relaxed_in": "r²SCAN", "starting_structure": "a guess, made by putting other elements into a known structure and scaling its cell"}, "ground_state": {"method": "r²SCAN", "program": "dft", "energy_above_hull_meV_per_atom": 38, "magnetic_order": "antiferromagnetic"}, "notes_on_the_results": {"notes": ["In this method it is a semimetal, whose few free carriers depend on how the Fermi level is smeared. Their plasma energy comes out about 0.7 eV (0.9 at 55° from a, 0.6 at 45° from b and 0.6 at 35° from a), which is too rough to count as a value, and the plasmon gets none either.", "Up to 8 eV, the mean ε₂ of the transitions between bands has a local peak of 63 at 0.5 eV. It is already over 1 at 0.3 eV, the lowest energy that is looked at, so no onset is given.", "At 633 nm, depending on the polarisation, the reflectance runs from 48 to 57%, a contrast of 8 points by the unrounded values.", "The absorption of a small sphere of it in water has no strong, clear peak between 0.5 and 5 eV, but rises to 67 μm² per μm³ by 5 eV. The sphere's plasmon needs ε₁ near −3.5 and a small ε₂.", "From 2.28 eV to 2.95 eV, ε₁ is negative for one polarisation and positive for another, and that is the widest of several such stretches. But to count as hyperbolic it has to be larger in size than ε₂ in both, and no such range is 0.05 eV wide. Within that stretch it comes nearest at 2.56 eV, where ε is −3.0 + 21i at 45° from c and 5.8 + 21i at 55° from a.", "The order of its spins splits polarisations that the structure makes alike, so its contrast between polarisations and any hyperbolic range may owe something to that order, and aren't given as values.", "The remaining notes are on the crystal's structure and ground state.", "In its magnetic order, a distortion strains the crystal by up to 0.3% and shifts atoms by up to 0.04 Å, which is averaged out in the structure that is given."]}, "run_times": {"this_property": ["r²SCAN single point with independent-particle optics (8 atoms, 686 k-points, 122 bands, k·p interpolation between the k-points, spin-polarised): 79 s on 16 vCPUs (AMD EPYC)."]}}